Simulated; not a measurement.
{"series": "Crystals of M(iPr-amd)(C5Me5)(C3H9NSi) (iPr-amd is CC(C)N=C(C)[N-]C(C)C; C5Me5 is Cc1c(C)c(C)[c-](C)c1C; C3H9NSi is C[Si](C)(C)[N-2])", "what_changes": "the metal M, or the crystal's form", "about": "These values are gathered from the members' own records, and the series may have further members that aren't given here. A pair of members is compared in the methods that have both. The methods disagree on it if two put it in opposite orders, each by more than any stated margin, and it's otherwise too close to tell if one is within that margin. Signs are counted likewise. A percentage is null where the mean size is within the margin. Agreement between methods doesn't show that they're right.", "quantities": [{"quantity": "the static energy of sublimation, in kJ/mol", "methods_and_checks": ["Plane-wave PAW DFT in VASP 6.6.1, at 520 eV, without spin–orbit coupling. rev-vdW-DF2 relaxed the crystal, with its cell and in its starting symmetry unless a mode at Γ proved clearly unstable, and the free molecule. r²SCAN-D4, r²SCAN+rVV10 and, in all but the dearest crystals, PBE0-D4 are single points on those structures. The compound is taken to stay this crystal and to evaporate whole: melting, other crystal forms, the loss of a ligand and decomposition weren't calculated, so a value doesn't show that it can be sublimed. In a check against measurements, rev-vdW-DF2 met our marks for enthalpies and temperatures, but missed our mark for changes between like compounds. They're mostly halides, carbonyls, cyclopentadienyls and β-diketonates, with no amide or alkoxide. Some vibrations, single points and gases' shapes were redone after its first scores. On 69 measured crystals the enthalpy's mean error was 13% in rev-vdW-DF2, 13% in r²SCAN-D4, 19% in r²SCAN+rVV10 and 11% in PBE0-D4, with biases of +8%, +3%, +17% and +3%. Part of that is the measurements', as two of one compound differ by 13% on average, in the 39 that have several. In rev-vdW-DF2 the change between 92 like pairs was off by 14 kJ/mol (81% of its mean size), with the right sign in 40 of the 53 changes of 10 kJ/mol or more. On 29, the kelvins at which a measured pressure is reached were off by 8%, 12%, 8% and 12%, in that order of methods, and the pressures by a mean 1.0, 1.6, 1.0 and 1.7 powers of ten. For the 16 metal-organics, hypothetical packings included, log10 of the calculated pressure over the measured one averaged +1.2, +1.9, +0.1 and +2.4, and 9 M(acac)3's entropies of sublimation were 12 to 20% too high, which r²SCAN+rVV10's high enthalpies offset. Hypothetical packings were off by 24% in 25 enthalpies and 15% in 6 temperatures, in rev-vdW-DF2. The worst temperature, ZrBr4's, was off by -44%."], "members": [{"member": "Mo(iPr-amd)(C5Me5)(C3H9NSi) in P2_1/c, COD 4083750", "rev-vdW-DF2": 138.7, "r²SCAN-D4": 122.1, "r²SCAN+rVV10": 142.2, "PBE0-D4": 115.2}, {"member": "W(iPr-amd)(C5Me5)(C3H9NSi) in P2_1/c, COD 4083751", "rev-vdW-DF2": 139.7, "r²SCAN-D4": 123.5, "r²SCAN+rVV10": 143.6, "PBE0-D4": 116.8}], "agreement": {"margin": 2.0, "all methods": {"on_each_member's_sign": {"agree": 2, "disagree": 0}, "on_each_pair's_order": {"agree": 0, "disagree": 0, "too_close_to_tell": 1}}, "r²SCAN-D4 against rev-vdW-DF2": {"on_each_member's_sign": {"agree": 2, "disagree": 0}, "on_each_pair's_order": {"agree": 0, "disagree": 0, "too_close_to_tell": 1}, "mean_difference": -16.4, "mean_absolute_difference_as_percent_of_the_mean_size": 11.8, "mean_absolute_difference_in_changes_between_members_as_percent_of_their_mean_size": null}, "r²SCAN+rVV10 against rev-vdW-DF2": {"on_each_member's_sign": {"agree": 2, "disagree": 0}, "on_each_pair's_order": {"agree": 0, "disagree": 0, "too_close_to_tell": 1}, "mean_difference": 3.7, "mean_absolute_difference_as_percent_of_the_mean_size": 2.7, "mean_absolute_difference_in_changes_between_members_as_percent_of_their_mean_size": null}, "PBE0-D4 against rev-vdW-DF2": {"on_each_member's_sign": {"agree": 2, "disagree": 0}, "on_each_pair's_order": {"agree": 0, "disagree": 0, "too_close_to_tell": 1}, "mean_difference": -23.2, "mean_absolute_difference_as_percent_of_the_mean_size": 16.7, "mean_absolute_difference_in_changes_between_members_as_percent_of_their_mean_size": null}}}]}